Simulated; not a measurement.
{"material": "amorphous Ge₂₈Te₆₆Se₆", "family": "selector and phase-change alloys", "design": {"base": "Te", "second": "Ge", "second_percent": 28, "third": "Se", "third_percent": 6, "fourth": null, "fourth_percent": 0}, "nominal_atomic_percent": {"Ge": 28.0, "Se": 6.0, "Te": 66.0}, "method": "One cell of this glass, which learned potentials quenched from the melt and DFT then relaxed. One cell's values scatter about the glass's. The melts were cooled under a load, which was chosen to bring six trial glasses near their measured densities. So fast a quench leaves more disorder than a real glass has, and the composition may really crystallise or unmix. VASP then calculated the cells in r²SCAN+rVV10 at one k-point, without spin. A cell counts as relaxed if no force is over 0.15 eV/Å. A learned potential proposes how the ions follow a strain or a field, and directions in which it slides are pinned. That can leave one cell's modulus a fifth too high. The moduli are Voigt's averages, an upper bound. Neighbours are counted within 0.4 Å of the sum of their covalent radii but not across four-membered rings, and their means are over the atoms. The mean bond length averages each kind of bond's median. The formation energy is from the elements' crystals and molecules, whose runs had their own cutoff and k-meshes, with no correction. The electrons' responses are plain r²SCAN's. The spectrum is of independent electrons on a finer mesh, with the empty bands raised by HSE06's shift. Tauc's line is fitted where α is 100,000 to 400,000 per cm. The index is at 1550 nm, from that spectrum alone. The index leaves out the defects' absorption, below the Tauc gap or under 0.25 eV in r²SCAN. A nearly gapless cell's index can be a fifth from the others'.", "check_against_measurements": {"summary": "Against measurements on chalcogenide films and glasses, this method's mean error, and its root-mean-square error in a change, were: density 3% low and 4% (32 cases, and 1 with no value); Young's modulus 14% low and 20% (32 cases); index 7% high and 11% (18 cases); dielectric constant κ 4% high and 24% (8 cases, and 2 with no value); Tauc gap 22% low and 29% (27 cases). Over amorphous materials of all sorts, they were 1% high and 2% for 50 bond lengths, and 1% high and 13% for 53 coordination numbers. Between like materials the Tauc gap did no better than predicting no change. There were too few cases to judge dielectric constant κ. No formation energy or thermal conductivity was compared.", "properties": {"density": {"bar": "met", "least_change_taken_as_resolved": "10%"}, "Young's modulus": {"bar": "missed, with an error in a change of 20%, against a bar of 13% and 44% for predicting no change", "least_change_taken_as_resolved": "22%"}, "refractive index": {"bar": "missed, with an error in a change of 11%, against a bar of 3.5% and 22% for predicting no change", "least_change_taken_as_resolved": "13%"}, "mean bond length": {"bar": "missed, with an error in a change of 2.7% among films, against a bar of 2% and 22% for predicting no change", "least_change_taken_as_resolved": "4%"}, "mean coordination number": {"bar": "missed, with an error in a change of 13% (15% among films), against a bar of 10% and 69% for predicting no change", "least_change_taken_as_resolved": "17%"}}, "failed": {"Tauc gap, between like materials": "an error in a change of 29%, against a bar of 9% and 24% for predicting no change"}}, "atoms_in_the_cell": {"Ge": 28, "Se": 6, "Te": 66}, "density_g_per_cm3": 5.428, "youngs_modulus_gpa": 20.387, "mean_coordination": 2.68, "mean_bond_length_angstrom": 2.688, "formation_energy_ev_per_atom": 0.05, "refractive_index": 4.845, "tauc_gap_ev": 0.509, "bulk_modulus_gpa": 17.045, "shear_modulus_gpa": 7.837, "hse06_gap_between_levels_at_gamma_ev": 0.797, "failures": ["It gave no response to a field. The electrons didn't reach self-consistency."], "structure_from_the_learned_potential": {"cubic_cell_side_angstrom": 14.818, "positions_angstrom": {"Ge": [[10.176, 10.019, 2.828], [3.751, 13.103, 6.761], [1.745, 7.727, 1.06], [1.171, 1.523, 13.751], [9.068, 6.265, 1.501], [3.04, 10.311, 3.639], [13.004, 11.875, 5.848], [13.73, 2.012, 2.172], [11.09, 3.444, 8.223], [11.188, 13.903, 8.823], [11.672, 11.493, 11.938], [7.027, 12.165, 9.265], [14.505, 4.687, 8.69], [14.478, 13.535, 11.037], [12.79, 6.728, 11.447], [4.719, 10.506, 12.171], [4.832, 6.817, 13.056], [7.984, 5.982, 4.476], [2.525, 4.516, 7.102], [7.255, 8.47, 7.288], [6.268, 5.02, 6.142], [11.381, 8.203, 13.978], [4.822, 1.89, 5.422], [11.874, 1.305, 5.493], [0.733, 13.659, 2.348], [14.129, 9.337, 3.19], [0.272, 7.124, 5.754], [4.958, 13.507, 3.159]], "Se": [[0.311, 9.631, 1.056], [11.251, 7.236, 1.326], [13.671, 7.736, 13.397], [7.655, 7.699, 2.797], [13.627, 7.063, 3.687], [12.529, 11.119, 3.106]], "Te": [[2.054, 12.112, 8.555], [9.617, 4.385, 3.213], [11.109, 10.795, 14.399], [5.063, 0.484, 1.106], [10.383, 3.669, 10.797], [1.202, 13.472, 13.508], [0.68, 2.714, 7.327], [4.951, 6.026, 10.568], [2.222, 10.027, 12.583], [10.79, 13.45, 6.016], [9.54, 10.408, 10.981], [7.742, 1.584, 13.131], [1.5, 1.325, 1.942], [2.806, 0.205, 5.2], [10.493, 10.097, 8.402], [13.741, 4.295, 11.173], [8.942, 12.496, 3.499], [8.116, 11.016, 7.04], [7.008, 2.032, 2.381], [13.917, 13.082, 0.412], [12.02, 0.032, 2.807], [2.895, 12.206, 1.752], [5.222, 4.945, 0.025], [7.557, 12.186, 14.237], [14.586, 13.872, 4.821], [9.488, 2.658, 6.365], [10.509, 2.056, 13.935], [9.487, 7.205, 6.352], [13.403, 3.561, 4.155], [12.711, 1.36, 8.351], [4.634, 3.086, 7.785], [11.981, 14.081, 11.898], [0.938, 9.853, 5.232], [3.206, 0.061, 10.772], [4.851, 11.073, 5.416], [4.958, 10.463, 9.54], [9.857, 0.034, 0.994], [7.954, 5.242, 8.377], [0.529, 5.54, 1.735], [13.925, 10.572, 10.948], [2.162, 4.378, 14.584], [3.967, 8.233, 2.309], [7.848, 14.165, 11.333], [12.438, 5.633, 7.432], [10.301, 6.589, 12.183], [6.736, 11.484, 2.031], [8.894, 0.519, 9.045], [6.35, 8.879, 13.428], [5.052, 12.861, 13.326], [10.997, 9.243, 5.273], [0.653, 1.23, 10.795], [8.003, 5.435, 14.103], [2.535, 5.787, 4.842], [6.959, 0.389, 5.06], [1.693, 6.35, 8.836], [4.943, 3.732, 3.514], [7.547, 7.671, 9.77], [2.178, 7.208, 13.251], [4.185, 2.084, 12.444], [2.884, 4.125, 10.947], [13.138, 8.408, 9.386], [14.432, 13.429, 8.046], [5.899, 14.221, 7.8], [5.045, 7.409, 6.215], [7.57, 3.465, 10.964], [13.454, 2.621, 14.47]]}}, "structure_relaxed_by_dft": {"cubic_cell_side_angstrom": 14.953, "positions_angstrom": {"Ge": [[9.781, 9.982, 2.497], [3.853, 13.148, 6.902], [1.871, 7.83, 1.202], [1.381, 1.482, 14.307], [9.238, 6.601, 1.392], [2.881, 10.506, 3.729], [13.002, 11.714, 5.805], [13.763, 1.89, 2.316], [11.271, 3.455, 8.305], [11.158, 14.04, 8.62], [11.801, 11.664, 11.702], [7.302, 12.265, 9.404], [14.769, 4.813, 8.848], [14.637, 13.756, 11.102], [13.062, 6.943, 11.465], [4.693, 10.489, 12.251], [5.005, 6.848, 13.251], [7.27, 6.313, 4.096], [2.675, 4.583, 7.273], [7.189, 8.605, 7.392], [6.581, 5.181, 6.613], [11.574, 8.447, 13.935], [4.873, 1.87, 5.634], [11.428, 1.51, 5.255], [0.666, 13.777, 2.498], [14.359, 9.229, 3.429], [0.195, 6.86, 5.817], [4.772, 13.728, 2.991]], "Se": [[0.327, 9.67, 1.279], [11.466, 7.46, 1.165], [13.897, 8.016, 13.413], [7.798, 8.315, 2.338], [13.642, 7.004, 3.753], [12.662, 10.925, 3.422]], "Te": [[2.21, 11.99, 8.608], [9.388, 4.798, 3.24], [11.216, 11.064, 14.213], [5.023, 0.562, 1.034], [10.74, 3.645, 10.973], [1.41, 13.542, 13.979], [0.937, 2.709, 7.837], [5.044, 6.033, 10.74], [2.243, 9.71, 12.418], [10.713, 13.232, 5.685], [9.712, 10.371, 10.833], [8.004, 1.586, 13.313], [1.43, 1.336, 2.419], [2.76, 0.277, 5.649], [10.54, 9.955, 8.235], [14.063, 4.536, 11.349], [8.742, 12.456, 3.476], [8.22, 11.11, 7.035], [6.982, 1.987, 2.48], [13.975, 13.275, 0.539], [12.17, 14.697, 2.868], [2.769, 12.439, 1.569], [5.653, 5.062, 0.122], [7.367, 12.408, 14.392], [14.697, 13.783, 4.948], [9.334, 2.985, 6.632], [10.679, 1.948, 14.116], [9.063, 7.25, 6.006], [13.098, 3.469, 4.232], [12.694, 1.243, 7.803], [5.012, 3.314, 7.921], [12.007, 14.302, 11.392], [0.975, 9.599, 5.511], [3.03, 0.233, 10.631], [4.844, 11.195, 5.415], [5.253, 10.483, 9.65], [9.959, 14.923, 1.106], [8.397, 5.522, 8.797], [0.658, 5.613, 1.918], [14.123, 10.761, 10.837], [2.585, 4.424, 0.217], [4.016, 8.411, 2.523], [8.044, 14.357, 11.46], [12.692, 5.603, 7.446], [10.564, 6.696, 12.166], [6.357, 11.673, 1.941], [8.946, 0.618, 9.093], [6.371, 9.04, 13.633], [4.978, 12.959, 13.142], [10.828, 9.139, 4.851], [0.608, 1.381, 11.495], [8.323, 5.607, 14.13], [2.269, 5.32, 4.795], [6.921, 0.296, 5.16], [1.756, 6.577, 8.772], [4.967, 3.623, 3.667], [7.439, 7.966, 9.957], [2.303, 6.978, 13.599], [4.5, 1.985, 12.189], [3.005, 4.16, 11.311], [13.358, 8.516, 9.32], [0.173, 13.915, 8.402], [5.992, 14.278, 7.96], [4.984, 7.42, 6.631], [7.909, 3.707, 11.025], [13.745, 2.444, 14.715]]}}, "run_times": ["melt and quench on a learned NEP in LAMMPS, and an anneal on PET-MAD-S 1.6, 6 runs (100 atoms): 645 to 668 s each on 4 vCPUs (Intel Xeon).", "r²SCAN+rVV10 relaxation in VASP, 6 runs (100 atoms): 1,182 to 1,823 s each on 16 vCPUs (AMD EPYC, Intel Xeon).", "a step, with no result, 4 runs: 96 to 12,455 s each on 16 vCPUs (AMD EPYC).", "r²SCAN+rVV10 elastic constants in VASP, 6 runs (100 atoms): 1,063 to 1,978 s each on 16 vCPUs (AMD EPYC, Intel Xeon).", "HSE06 levels in VASP, 4 runs (100 atoms): 202 to 268 s each on 16 vCPUs (AMD EPYC, Intel Xeon).", "r²SCAN optical spectrum in VASP, 4 runs (100 atoms): 519 to 948 s each on 16 vCPUs (AMD EPYC, Intel Xeon)."]}